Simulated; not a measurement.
{"formula": "Hf2Co2Al", "space_group": "Immm", "property": "magnetic ground state among collinear orders", "method": {"name": "r²SCAN", "program": "dft", "known_error": "On metals of V to Ni other than oxides and halides in our tests, it told rightly whether a magnet has a net moment or is an antiferromagnet in 82 of 96, made strong magnets' net moments 14% too large on average, and gave moments to 13 of 22 that have no magnetic order. Its competing phases and elements may have used any of our builds. Put on one zero, their energies agreed within 0.13 meV per atom in nine of ten, but about one magnetic run in fifty ended in another state."}, "notes": ["The moments are spins alone, and a site's is that within a sphere whose radius is about 0.4 of its atom's shortest bond.", "The values with spin–orbit coupling rest on a further run, with no atom moved and the spins started along c. All the others leave it out.", "r²SCAN puts the magnetic metals Cr, Fe and Co too low in energy beside many of their compounds, so one that has been made can seem unstable, most of all where that element is among its competing phases.", "Plain r²SCAN's moments in the antiferromagnetic metals that we tested were about right where the measured ones are large, but 1 to 2 μB too high where those are about 2 μB or less. Plain r²SCAN also gives moments, small or large, to many metals that have no magnetic order."], "caution": "Some of these results are doubtful; see the notes after them.", "values": {"magnetic_order": "antiferromagnetic", "kind_of_order_is_decided_in_this_method": false, "net_moment_μB_per_formula_unit": 0.0, "site_moments_μB": {"Co": [0.36, -0.36]}, "with_spin_orbit": {"sizes_of_spin_moments_μB": {"Co": 0.37}}, "without_it_on_the_same_k_points": {"sizes_of_spin_moments_μB": {"Co": 0.4}}, "list_of_orders": [{"order": "the ground state's order (spins opposed in all of the Co–Co pairs at 2.37 Å)", "energy_meV_per_magnetic_atom": -2.4}, {"order": "no moments", "energy_meV_per_magnetic_atom": 0}]}, "structure": {"cell": {"a": 4, "b": 5.192, "c": 7.449}, "sites": [["Hf", "4i", 0, 0, 0.2971], ["Co", "4g", 0, 0.2697, 0], ["Al", "2b", 0, 0.5, 0.5]], "relaxed_in": "r²SCAN", "starting_structure": "a calculated one from the Alexandria database"}, "ground_state": {"method": "r²SCAN", "program": "dft", "energy_above_hull_meV_per_atom": 83}, "notes_on_the_results": {"notes": ["By their coarse meshes of k-points, the list's energies can be several meV off.", "The magnetic order is undecided, since the lowest states are too close to rank with confidence. The values are for one of them. Spins are opposed in all of the Co–Co pairs at 2.39 Å and in all at 2.80 Å. The spins form alternating (011) layers, 2.0 to 2.3 Å apart. DFT often gives a metal weak moments that the real one lacks, so this one's may not be real.", "This is the lowest state found from 12 collinear starts. The list's distances and energies, per Co, are from rougher runs with fewer k-points, on the structure relaxed from parallel spins. With the two compared states relaxed and with the full k-points, this state lies 2.8 meV per Co below the state without moments."]}}